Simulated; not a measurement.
{"formula": "MgFeP2O7", "space_group": "P-1", "property": "effective masses", "method": {"name": "r²SCAN+U without spin–orbit coupling or phonons, as the bare bands' conductivity masses, averaged over each edge's carriers at 300 K", "program": "The DFT code and BoltzTraP2 26.3.1"}, "notes": ["A carrier's mass is the harmonic mean over directions.", "The distance to the next band is the least at one k-point, among the states within 0.1 eV of the edge.", "The moments are held in their order, which a real crystal may have lost at 300 K. Another order, even of nearly the same energy, can halve or double a heavy mass.", "Values are capped at 50 mₑ. A heavier mass is only rough, and the interpolation's noise can make it far too light.", "These masses can depend strongly on the U, and with the same U two codes differed by a quarter in one of our tests. Real carriers in such a crystal may hop as small polarons, which are left out.", "The remaining notes are on the crystal's structure and ground state.", "In our tests on oxides, the gap in r²SCAN with a U missed measured ones by 0.5 eV on average, and was about as often too wide as too narrow.", "r²SCAN+U can choose the wrong magnetic order, or give one to a crystal that really has none."], "caution": "Some of these results are doubtful; see the notes after them.", "structure": {"cell": {"a": 6.145, "b": 6.7, "c": 7.012, "alpha": 77.73, "beta": 64.78, "gamma": 79.95}, "sites": [["Mg", "2i", 0.1946, 0.1619, 0.3814], ["Fe", "2i", 0.4091, 0.3073, 0.6968], ["P", "2i", 0.1426, 0.635, 0.195], ["P", "2i", 0.2661, 0.8195, 0.7435], ["O", "2i", 0.0949, 0.9242, 0.6394], ["O", "2i", 0.0954, 0.7547, 0.9871], ["O", "2i", 0.1123, 0.3299, 0.629], ["O", "2i", 0.2169, 0.4137, 0.167], ["O", "2i", 0.3204, 0.7485, 0.2164], ["O", "2i", 0.4041, 0.6287, 0.6467], ["O", "2i", 0.4455, 0.9607, 0.7274]], "relaxed_in": "r²SCAN+U (U = 2.5 eV on Fe)", "starting_structure": "a calculated one from the Materials Project"}, "values": {"electron_mass_mₑ": 9.8, "electron_masses_by_direction_mₑ": {"at 11° from the normal to the ab plane": 6.4, "at 15° from the normal to the ac plane": 9.3, "at 18° from a": 23}, "electron_density_of_states_mass_mₑ": 4.2, "effective_density_of_conduction_states_at_300_K_per_cm3": 2.2e+20, "distance_to_the_next_conduction_band_of_its_spin_eV": 0.0, "hole_mass_mₑ": "over 50", "hole_masses_by_direction_mₑ": {"at 18° from b": "over 50", "at 14° from [10−1]": "over 50", "at 16° from [1−11]": "over 50"}, "hole_density_of_states_mass_mₑ": 26, "effective_density_of_valence_states_at_300_K_per_cm3": 3.4e+21, "distance_to_the_next_valence_band_of_its_spin_eV": 0.21}, "ground_state": {"method": "r²SCAN+U", "program": "dft", "energy_above_hull_meV_per_atom": 31, "magnetic_order": "antiferromagnetic"}, "notes_on_the_results": {"notes": ["Holes: 1500 mₑ at 18° from b, 1900 at 14° from [10−1] and 8700 at 16° from [1−11], with a harmonic mean of 2300. Their density-of-states mass, with all bands and valleys, is 26.5 mₑ. At the edge's own wavevector, the next band of its spin lies 0.23 eV lower. Among the states within 0.1 eV of the edge, that vertical distance falls to about 0.21 eV.", "The magnetic cell is twice as large as the crystal's primitive cell. That folds the bands, so the next band can be the same one, brought from another wavevector.", "The remaining notes are on the crystal's structure and ground state.", "The crystal lies 31 meV per atom above another structure of this formula, one from the Materials Project in space group P-1 too but with its atoms arranged differently."], "on_the_method": {"known_error": "We have no test on magnets or on bands as narrow as its electrons' and holes', whose masses depend strongly on the functional and the U, and whose real carriers often hop as small polarons."}}, "run_times": {"this_property": ["r²SCAN+U single point with band energies, 6 runs (44 atoms, 90 k-points, spin-polarised): from 70 s (bands at 1 k-point) to 2.8 min (bands at 320 k-points) on 16 vCPUs (AMD EPYC), summing to 11 min.", "BoltzTraP2, band interpolation and Boltzmann transport (44 atoms, 16 bands, 119 irreducible k-points): 6 s on 4 vCPUs (AMD EPYC).", "Together these used 3.0 vCPU-hours."]}}